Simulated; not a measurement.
{"material": "Pnma NiSi(111) on P6₃/mmc AuSn(0001)", "family": "joints between two conductors", "design": {"substrate": "AuSn", "film": "NiSi", "fit": 1}, "method": "One abrupt interface between two stoichiometric slabs in vacuum, at 0 K, with the film strained to the substrate. Indices are on the axes of each space group's standard setting. Each crystal was relaxed beforehand in r²SCAN+rVV10 in VASP. The learned potential PET-MAD ranked its faces and endings, and with D3 chose the arrangement, and but for magnetic metals and some other magnets set the film's thinning and inner displacements and each slab's far face, which DFT holds as they are. r²SCAN+rVV10 in our DFT code (PAW, 480 eV, dipole correction) relaxed up to 6 Å on each side of the interface, and the same atoms of each slab alone, for up to three pairs of endings. The values are those of the pair with the highest work of separation less the cost of its two cuts, which is the potential's less what the bare slabs gain in DFT.", "check_against_measurements": {"summary": "The works were compared with published values for 30 pairs. The 6 pairs of solid elements, whose values rest on estimated surface energies, were 0.27 J/m² off (root mean square), but the 24 of a metal on a carbide, nitride or boride, mostly measured as liquid drops and then raised by 28% (the median by which the solid metals' calculated surface energies exceed their liquids' measured surface tensions), were 1.3 J/m² too high on average, and their differences hardly beat predicting none (1.15 against 1.26 J/m²). The work functions of 41 faces, nearly all of elements, were 0.31 eV off, and 0.11 eV too low on average. Works between other compounds, and the distance, are unchecked. About a fifth of the library was added after this comparison: most of its magnets, ordered alloys and semimetals, every crystal of over 24 atoms, and those with Pr, Nd or a noble gas.", "properties": {"work of separation": {"bar": "missed, with an error in a change of 1.18 J/m², against a bar of 0.45 and 1.44 for predicting no change", "least_change_taken_as_resolved": "1.45 J/m²"}, "contact potential": {"bar": "missed, with an error in a change of 0.41 eV, against a bar of 0.30 and 0.82 for predicting no change", "least_change_taken_as_resolved": "0.45 eV"}}}, "warnings": ["Nothing tests how far the two crystals would react in time, or whether this interface could be grown. Other faces, endings or oxygen contents can give very different values."], "caution": "Some of these results are doubtful; see the notes after them.", "substrate": {"formula": "AuSn", "space_group": "P6_3/mmc", "lattice_lengths_A": [4.334, 4.334, 5.586], "face": "(0001)", "cells_in_the_ending": 1, "outer_planes_before_relaxing": "Au, Sn at 1.4 Å, Au at 2.8 Å", "on_the_relaxed_bare_face": "each element's outermost atom lies at a depth of 0.0 Å for Sn and 1.3 Å for Au", "bare_work_function_eV": 4.44}, "film": {"formula": "NiSi", "space_group": "Pnma", "lattice_lengths_A": [5.109, 3.329, 5.567], "face": "(111)", "cells_in_the_ending": 1, "outer_planes_before_relaxing": "Ni₂, NiSi at 1.1 Å, NiSi₂ at 1.4 Å, Si at 1.8 Å", "on_the_relaxed_bare_face": "each element's outermost atom lies at a depth of 0.0 Å for Ni and 0.7 Å for Si", "note": "The lattice lengths are the unstrained crystal's, and the bare levels the strained film's.", "bare_work_function_eV": 4.49}, "fit": "3 cells of NiSi(111) on 7 of AuSn(0001), with [10-1] along [1-100], in 113.9 Å² and 190 atoms; the film is strained by +3.3% and −3.2% in the plane and +0.2% along its normal", "values": {"work_of_separation_J_per_m2": 2.27, "shortest_distance_across_A": 2.39, "contact_potential_eV": 0.04}, "standard_errors": {}, "definitions": {"work_of_separation_J_per_m2": "The energy to part the interface into two relaxed slabs, with the film still strained.", "shortest_distance_across_A": "The shortest distance between an atom of the substrate and one of the film.", "contact_potential_eV": "The film's work function less the substrate's, on the bare faces that join."}, "search": ["the learned potential PET-MAD, with D3's dispersion, relaxed 96 placings of 6 pairs of endings, and has a work of separation of 2.43 J/m² for this one", "AuSn ends, before relaxing and in one cell of its face, in Au, Sn at 1.4 Å, Au at 2.8 Å", "NiSi ends, before relaxing and in one cell of its face, in Ni₂, NiSi at 1.1 Å, NiSi₂ at 1.4 Å, Si at 1.8 Å"], "other_endings": ["in the same DFT with NiSi ending in Ni, NiSi at 0.8 Å, NiSi₂ at 1.2 Å, Si at 1.5 Å (the cut goes through a plane of Ni₂, and leaves it partly filled, with Ni), which ranks 0.19 J/m² behind: contact potential +0.29 eV and work of separation 2.01 J/m², with a bare work function of 4.74 eV for NiSi and Si–Au nearest across (its joined cell's furthest atom, of Au, moved 1.44 Å; less sure, for a rearranged joined cell and a rearranged bare slab)", "in the same DFT with NiSi ending in NiSi, NiSi₂ at 0.4 Å, Si at 0.8 Å, Ni₂ at 1.6 Å, which ranks 0.36 J/m² behind: contact potential +0.38 eV and work of separation 1.92 J/m², with a bare work function of 4.82 eV for NiSi and Si–Au nearest across (its joined cell's furthest atom, of Au, moved 1.17 Å; less sure, for a rearranged bare slab)"], "bonding": "shortest distance across 2.39 Å (Si–Au, the film's atom first); contacts within 1.17 times their covalent radii and 0.7 Å of both atoms' shortest: Si–Au 7.0 per nm² at 2.39–2.63 Å, Ni–Au 16.7 per nm² at 2.53–3.01 Å, Ni–Sn 6.1 per nm² at 2.55–2.96 Å", "structure": {"cell_A": [[0.0, 7.507, 0.0], [-15.17, -3.754, 0.0], [0.0, 0.0, 38.4]], "symbols": "Sn Au Sn Au Sn Au Sn Au Sn Au Sn Au Sn Au Sn Au Sn Au Sn Au Sn Au Sn Au Sn Au Sn Au Sn Au Sn Au Sn Au Sn Au Sn Au Sn Au Sn Au Sn Au Sn Au Sn Au Sn Au Sn Au Sn Au Sn Au Sn Au Sn Au Sn Au Sn Au Sn Au Sn Au Sn Au Si Ni Si Si Ni Si Ni Ni Si Ni Si Si Ni Si Ni Ni Si Ni Si Si Ni Si Ni Ni Si Ni Si Si Ni Si Ni Ni Si Ni Si Si Ni Si Ni Ni Si Ni Si Si Ni Si Ni Ni Si Ni Si Si Ni Si Ni Ni Si Ni Si Si Ni Si Ni Ni Si Ni Si Si Ni Si Ni Ni Si Ni Si Si Ni Si Ni Ni Si Ni Si Si Ni Si Ni Ni Si Ni Si Si Ni Si Ni Ni Si Ni Si Si Ni Si Ni Ni Si Ni Si Si Ni Si Ni Ni Si Ni Si Si Ni Si Ni Ni", "substrate_atoms": 70, "positions_from_the_learned_potential_A": [[-10.84, 1.25, 6.73], [-13.01, 0.0, 7.92], [-13.01, 2.5, 9.37], [-13.01, -0.0, 10.8], [-10.84, 1.25, 12.21], [-13.0, -0.0, 13.6], [-13.02, 2.53, 15.0], [-12.87, 0.12, 16.41], [-10.74, 1.57, 18.07], [-12.49, -0.41, 19.1], [-6.51, 1.25, 6.73], [-8.67, 0.0, 7.92], [-8.67, 2.5, 9.37], [-8.67, -0.0, 10.8], [-6.5, 1.25, 12.21], [-8.67, -0.0, 13.6], [-8.69, 2.5, 15.01], [-8.78, 0.07, 16.39], [-5.92, 1.31, 18.59], [-8.41, 0.21, 19.09], [-8.68, 5.0, 6.73], [-10.84, 3.75, 7.92], [-10.84, -1.25, 9.37], [-10.84, 3.75, 10.8], [-8.67, 5.0, 12.21], [-10.84, 3.75, 13.6], [-10.84, -1.25, 14.93], [-10.81, 3.78, 16.39], [-8.58, 5.11, 17.64], [-10.99, 4.69, 19.09], [-2.17, 1.25, 6.73], [-4.34, 0.0, 7.92], [-4.34, 2.5, 9.37], [-4.34, -0.0, 10.8], [-2.17, 1.25, 12.21], [-4.33, -0.0, 13.6], [-4.32, 2.48, 14.98], [-4.37, 0.13, 16.51], [-2.2, 1.39, 17.95], [-3.78, -0.89, 19.27], [-4.34, 5.0, 6.73], [-6.51, 3.75, 7.92], [-6.5, -1.25, 9.37], [-6.5, 3.75, 10.8], [-4.33, 5.0, 12.21], [-6.5, 3.75, 13.6], [-6.51, -1.2, 14.99], [-6.58, 3.59, 16.42], [-4.34, 4.93, 17.22], [-6.34, 4.07, 19.22], [-13.01, -2.5, 6.73], [-0.01, 0.0, 7.92], [-0.0, 2.5, 9.37], [-0.0, -0.0, 10.8], [-13.0, -2.5, 12.21], [0.0, 0.0, 13.6], [-15.1, -1.26, 14.92], [-0.24, -0.05, 16.39], [-13.15, -2.54, 17.43], [-15.17, 3.73, 19.14], [-0.01, 5.0, 6.73], [-2.17, 3.75, 7.92], [-2.17, 6.26, 9.37], [-2.17, 3.75, 10.8], [0.0, 5.0, 12.21], [-2.17, 3.75, 13.6], [-2.23, 6.25, 14.92], [-1.93, 3.74, 16.37], [-15.01, 1.21, 17.84], [-2.45, 4.06, 19.08], [-14.63, 2.65, 31.67], [-1.68, 6.21, 31.49], [-11.42, 3.92, 31.48], [-14.09, -0.66, 31.44], [-13.73, -2.87, 31.2], [-11.01, 0.9, 31.05], [-12.7, 2.39, 30.37], [-14.88, 1.05, 30.01], [-1.45, 6.43, 29.29], [-13.84, -1.27, 29.1], [-13.7, 3.97, 28.98], [-11.1, 3.31, 28.9], [-10.92, 1.07, 28.69], [-13.2, 0.92, 28.53], [-14.94, 2.47, 27.79], [-1.97, 4.9, 27.54], [-13.8, -1.03, 26.84], [-11.03, 2.58, 26.62], [-0.75, 0.33, 26.48], [-13.34, 3.4, 26.39], [-13.17, 1.15, 26.25], [-0.29, 4.76, 26.03], [-2.01, 6.33, 25.34], [-14.33, -2.49, 25.04], [-10.98, 2.82, 24.35], [-13.26, 2.67, 24.14], [-13.1, 0.42, 24.0], [-0.37, 7.2, 23.93], [-0.22, 4.97, 23.73], [-12.64, -2.66, 23.56], [-14.38, -1.02, 22.8], [-11.43, 1.31, 22.64], [-13.2, 2.9, 21.85], [-0.37, 6.54, 21.68], [-0.36, 4.21, 21.31], [-12.77, -0.06, 21.45], [-12.48, -2.38, 21.35], [-14.71, -2.63, 21.19], [-11.44, 2.5, 20.48], [-13.89, 1.51, 20.17], [-9.57, -1.11, 31.67], [-11.79, -1.3, 31.49], [-6.36, 0.17, 31.48], [-9.03, 3.09, 31.44], [-8.68, 0.88, 31.2], [-5.96, 4.65, 31.05], [-7.64, -1.37, 30.37], [-9.82, 4.8, 30.01], [-11.56, -1.08, 29.29], [-8.79, 2.49, 29.1], [-8.65, 0.22, 28.98], [-6.05, -0.44, 28.9], [-5.87, 4.82, 28.69], [-8.14, 4.68, 28.53], [-9.89, -1.28, 27.79], [-12.08, -2.6, 27.54], [-8.75, 2.73, 26.84], [-5.98, -1.17, 26.62], [-10.86, 0.33, 26.48], [-8.28, -0.35, 26.39], [-8.12, 4.91, 26.25], [-10.4, 4.76, 26.03], [-12.12, -1.18, 25.34], [-9.26, 1.25, 25.05], [-5.93, -0.91, 24.35], [-8.21, -1.09, 24.15], [-8.06, 4.17, 23.98], [-10.49, -0.3, 23.9], [-10.35, -2.54, 23.73], [-7.57, 1.1, 23.56], [-9.31, 2.67, 22.8], [-6.42, 5.11, 22.62], [-8.15, -0.82, 21.88], [-10.45, -0.93, 21.64], [-10.25, 4.25, 21.42], [-7.68, 3.6, 21.41], [-7.45, 1.35, 21.35], [-9.72, 1.17, 21.02], [-6.36, -0.98, 20.48], [-8.61, 5.25, 20.21], [-4.51, 2.65, 31.67], [-6.74, 2.45, 31.49], [-1.3, 3.92, 31.48], [-3.97, -0.66, 31.44], [-3.62, 4.64, 31.2], [-0.9, 0.9, 31.05], [-2.58, 2.39, 30.37], [-4.77, 1.05, 30.01], [-6.51, 2.68, 29.29], [-3.73, 6.24, 29.1], [-3.59, 3.97, 28.98], [-0.99, 3.31, 28.9], [-0.81, 1.07, 28.69], [-3.09, 0.92, 28.53], [-4.83, 2.47, 27.79], [-7.03, 1.15, 27.54], [-3.69, 6.48, 26.84], [-0.92, 2.58, 26.62], [-5.81, 4.09, 26.48], [-3.23, 3.4, 26.39], [-3.06, 1.15, 26.25], [-5.34, 1.01, 26.03], [-7.06, 2.58, 25.33], [-4.21, 5.02, 25.05], [-0.88, 2.87, 24.37], [-3.16, 2.71, 24.11], [-2.99, 0.44, 23.99], [-5.44, 3.5, 23.89], [-5.28, 1.26, 23.76], [-2.52, 4.88, 23.55], [-4.26, -1.0, 22.82], [-1.29, 1.33, 22.73], [-3.08, 3.01, 21.8], [-5.42, 2.88, 21.63], [-5.22, 0.62, 21.49], [-2.56, 0.02, 21.38], [-2.49, 5.24, 21.37], [-4.73, 4.98, 21.04], [-1.35, 2.25, 20.48], [-3.72, 1.6, 20.12]], "relaxed_positions_A": [[-10.84, 1.25, 6.73], [-13.01, 0.0, 7.92], [-13.01, 2.5, 9.37], [-13.01, -0.0, 10.8], [-10.84, 1.25, 12.21], [-13.0, 0.0, 13.6], [-13.02, 2.5, 14.99], [-12.92, 0.11, 16.4], [-10.79, 1.49, 18.09], [-12.69, -0.47, 19.07], [-6.51, 1.25, 6.73], [-8.67, 0.0, 7.92], [-8.67, 2.5, 9.37], [-8.67, -0.0, 10.8], [-6.5, 1.25, 12.21], [-8.67, 0.0, 13.6], [-8.69, 2.47, 15.03], [-8.74, 0.04, 16.41], [-5.95, 1.31, 18.63], [-8.43, 0.21, 19.1], [-8.68, 5.0, 6.73], [-10.84, 3.75, 7.92], [-10.84, -1.25, 9.37], [-10.84, 3.75, 10.8], [-8.67, 5.0, 12.21], [-10.84, 3.75, 13.6], [-10.84, -1.27, 14.95], [-10.78, 3.74, 16.43], [-8.61, 5.09, 17.7], [-11.06, 4.65, 19.13], [-2.17, 1.25, 6.73], [-4.34, 0.0, 7.92], [-4.34, 2.5, 9.37], [-4.34, -0.0, 10.8], [-2.17, 1.25, 12.21], [-4.33, 0.0, 13.6], [-4.34, 2.46, 14.99], [-4.43, 0.13, 16.52], [-2.19, 1.32, 18.02], [-3.82, -0.85, 19.24], [-4.34, 5.0, 6.73], [-6.51, 3.75, 7.92], [-6.5, -1.25, 9.37], [-6.5, 3.75, 10.8], [-4.33, 5.0, 12.21], [-6.5, 3.75, 13.6], [-6.53, -1.24, 15.02], [-6.61, 3.63, 16.42], [-4.36, 4.92, 17.25], [-6.35, 4.08, 19.22], [-13.01, -2.5, 6.73], [-0.01, 0.0, 7.92], [-0.0, 2.5, 9.37], [-0.0, -0.0, 10.8], [-13.0, -2.5, 12.21], [0.0, 0.0, 13.6], [-15.11, -1.3, 14.95], [-0.25, -0.11, 16.39], [-13.13, -2.58, 17.37], [-15.1, 3.75, 19.12], [-0.01, 5.0, 6.73], [-2.17, 3.75, 7.92], [-2.17, 6.26, 9.37], [-2.17, 3.75, 10.8], [0.0, 5.0, 12.21], [-2.17, 3.75, 13.6], [-2.25, 6.2, 14.95], [-1.99, 3.62, 16.38], [-15.07, 1.16, 17.93], [-2.42, 4.09, 19.05], [-14.6, 2.63, 31.71], [-1.65, 6.19, 31.54], [-11.39, 3.9, 31.52], [-14.06, -0.68, 31.48], [-13.7, -2.89, 31.24], [-10.98, 0.87, 31.09], [-12.67, 2.37, 30.41], [-14.85, 1.02, 30.05], [-1.42, 6.41, 29.34], [-13.81, -1.29, 29.14], [-13.68, 3.95, 29.02], [-11.08, 3.29, 28.94], [-10.89, 1.05, 28.73], [-13.17, 0.9, 28.57], [-14.91, 2.45, 27.83], [-1.94, 4.88, 27.58], [-13.78, -1.05, 26.88], [-11.01, 2.56, 26.66], [-0.72, 0.31, 26.52], [-13.31, 3.38, 26.43], [-13.14, 1.13, 26.29], [-0.26, 4.74, 26.07], [-1.98, 6.32, 25.37], [-14.3, -2.49, 25.09], [-10.95, 2.82, 24.38], [-13.24, 2.67, 24.16], [-13.08, 0.41, 24.02], [-0.34, 7.21, 23.94], [-0.21, 4.97, 23.77], [-12.61, -2.65, 23.59], [-14.36, -1.0, 22.79], [-11.42, 1.31, 22.68], [-13.17, 2.93, 21.87], [-0.35, 6.57, 21.68], [-0.32, 4.27, 21.34], [-12.72, -0.04, 21.43], [-12.49, -2.34, 21.38], [-14.72, -2.62, 21.19], [-11.41, 2.49, 20.51], [-13.85, 1.55, 20.19], [-9.54, -1.13, 31.71], [-11.76, -1.32, 31.54], [-6.33, 0.14, 31.52], [-9.0, 3.07, 31.48], [-8.65, 0.86, 31.24], [-5.93, 4.63, 31.09], [-7.61, -1.39, 30.41], [-9.79, 4.78, 30.05], [-11.53, -1.1, 29.34], [-8.76, 2.47, 29.14], [-8.62, 0.2, 29.02], [-6.02, -0.47, 28.94], [-5.84, 4.8, 28.73], [-8.11, 4.65, 28.57], [-9.86, -1.3, 27.83], [-12.06, -2.63, 27.58], [-8.72, 2.7, 26.88], [-5.95, -1.2, 26.66], [-10.83, 0.31, 26.52], [-8.25, -0.37, 26.43], [-8.09, 4.88, 26.29], [-10.37, 4.74, 26.07], [-12.09, -1.19, 25.37], [-9.24, 1.25, 25.1], [-5.9, -0.92, 24.38], [-8.19, -1.09, 24.18], [-8.03, 4.16, 24.01], [-10.46, -0.3, 23.96], [-10.33, -2.55, 23.78], [-7.56, 1.08, 23.59], [-9.28, 2.66, 22.83], [-6.4, 5.12, 22.64], [-8.13, -0.82, 21.9], [-10.43, -0.93, 21.74], [-10.28, 4.26, 21.47], [-7.67, 3.62, 21.42], [-7.45, 1.35, 21.37], [-9.73, 1.12, 21.06], [-6.37, -0.97, 20.46], [-8.67, 5.26, 20.24], [-4.49, 2.63, 31.71], [-6.71, 2.43, 31.54], [-1.28, 3.9, 31.52], [-3.95, -0.68, 31.48], [-3.59, 4.62, 31.24], [-0.87, 0.87, 31.09], [-2.56, 2.37, 30.41], [-4.74, 1.02, 30.05], [-6.48, 2.65, 29.34], [-3.7, 6.22, 29.14], [-3.56, 3.95, 29.02], [-0.96, 3.29, 28.94], [-0.78, 1.05, 28.73], [-3.06, 0.9, 28.57], [-4.8, 2.45, 27.83], [-7.0, 1.13, 27.58], [-3.66, 6.46, 26.88], [-0.89, 2.56, 26.66], [-5.78, 4.06, 26.52], [-3.2, 3.38, 26.43], [-3.03, 1.13, 26.29], [-5.32, 0.99, 26.07], [-7.03, 2.57, 25.36], [-4.18, 5.01, 25.09], [-0.85, 2.85, 24.38], [-3.14, 2.7, 24.14], [-2.96, 0.45, 24.03], [-5.41, 3.5, 23.91], [-5.27, 1.25, 23.79], [-2.5, 4.87, 23.57], [-4.22, -1.0, 22.86], [-1.3, 1.34, 22.72], [-3.08, 3.03, 21.82], [-5.42, 2.91, 21.63], [-5.22, 0.62, 21.52], [-2.56, 0.0, 21.38], [-2.48, 5.24, 21.38], [-4.73, 5.0, 21.03], [-1.32, 2.36, 20.52], [-3.71, 1.61, 20.17]], "largest_force_eV_per_A": 0.034}, "notes_on_the_results": {"warnings": ["Alone, the slab of AuSn has rearranged, moving an atom of Sn by 3.4 Å. Its bare levels are that slab's, and the work is measured against it."]}, "run_times": ["structure search with the learned potential PET-MAD and D3 (190 atoms): 915 s on 16 vCPUs (AMD EPYC).", "r²SCAN+rVV10 relaxation of a slab in our DFT code, 7 runs (70 to 190 atoms): 211 to 829 s each on 16 vCPUs (Intel Xeon).", "r²SCAN+rVV10 single point of a slab in our DFT code, 3 runs (190 atoms): 239 to 500 s each on 60 vCPUs (AMD EPYC, Intel Xeon).", "r²SCAN+rVV10 single point of a slab in our DFT code, 4 runs (70 to 120 atoms): 181 to 319 s each on 16 vCPUs (Intel Xeon)."]}